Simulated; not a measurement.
{"formula": "Ba3PtGa3", "space_group": "C2/m", "property": "orbital make-up of the electronic states", "method": {"name": "r²SCAN, with Löwdin's projections of the states", "program": "our DFT code", "known_error": "In our tests on 61 crystals, our DFT code and VASP agreed within 0.05 eV on a centre and 1 point on a share nine times in ten, but another choice of orbitals often changes a share by 10 to 60% of itself, and typically moves a centre by 0.1 eV, or by 0.3 for an early metal's d and 0.7 for a metal's p."}, "notes": ["Our DFT code projects the states on free atoms' orbitals, made orthogonal by Löwdin's method, and our own script averages over energy, so counts and shares are approximate.", "A shell's centre is the mean energy of the middle 80% of its filled states, over all its element's atoms, and its marks are the means around their 10% and 90% points. Its count includes its share of the bonds, so a formally empty shell has one too.", "Energies are from the Fermi level, and states are counted down to −12 eV, or −17 for Ba 5p, Ga 4s and Ga 4p. A shell may have gaps between its marks, so its centre is a mean and needn't be a level. Weight in a distant band can pull a mark far out, and the centre too.", "Densities of states are of both spins, and are converged to about 5%, except beside narrow peaks and in dips. Those at the Fermi level are averaged over about 0.1 eV, so beside a steep edge they take in its tail.", "The rest of the states lies in shells that aren't named, such as most elements' outer s, or in no orbital, as between the atoms. Most metals' empty p shells aren't projected on, so their neighbours' counts and shares take in part of that weight.", "The empty d shell of Ba is projected on for the shares, and not for the counts.", "The d shell of Ba is wide enough to take in part of the neighbours' states, so its weight at the Fermi level can be too high.", "These states are calculated without spin–orbit coupling, which would split Ba 5p and Pt 5d."], "caution": "The crystal's structure or ground state is in some doubt; see the notes after the results.", "values": {"filled_shells": {"Ba 5p": {"electrons_per_atom": 5.9, "centre_eV": -14.02, "lower_mark_eV": -14.4, "upper_mark_eV": -13.7}, "Pt 5d": {"electrons_per_atom": 9.1, "centre_eV": -3.24, "lower_mark_eV": -4.5, "upper_mark_eV": -2.2}, "Ga 4s": {"electrons_per_atom": 1.5, "centre_eV": -5.83, "lower_mark_eV": -7.7, "upper_mark_eV": -2.3}, "Ga 4p": {"electrons_per_atom": 2.6, "centre_eV": -1.78, "lower_mark_eV": -6.9, "upper_mark_eV": -0.3}}, "states_at_the_fermi_level_per_eV_per_atom": 0.46, "mean_states_per_eV_per_atom_in_ranges_from_the_fermi_level": {"−1.5 to 0 eV": 0.63, "−0.3 to 0 eV": 0.63, "0 to 0.3 eV": 0.65, "0 to 1.5 eV": 0.76}, "shares_at_the_fermi_level_percent": {"Ga 4p": 48, "Ba 5d": 35, "Pt 5d": 6, "Ga 4s": 2, "the rest": 8}, "states_at_the_fermi_level_per_eV_per_atom_of_its_element": {"Ba 5d": 0.38, "Pt 5d": 0.2, "Ga 4s": 0.02, "Ga 4p": 0.51}}, "structure": {"cell": {"a": 12.782, "b": 4.566, "c": 15.867, "beta": 110.44}, "sites": [["Ba", "4i", 0.0163, 0, 0.3897], ["Ba", "4i", 0.1048, 0, 0.9216], ["Ba", "4i", 0.2491, 0, 0.2381], ["Pt", "4i", 0.2709, 0, 0.6097], ["Ga", "4i", 0.3051, 0, 0.4602], ["Ga", "4i", 0.4015, 0, 0.9185], ["Ga", "4i", 0.4442, 0, 0.7585]], "relaxed_in": "r²SCAN", "starting_structure": "a calculated one from the Alexandria database"}, "ground_state": {"method": "r²SCAN", "program": "our DFT code", "energy_above_hull_meV_per_atom": 77, "magnetic_order": "antiferromagnetic"}, "notes_on_the_results": {"notes": ["Within 1.5 eV of the Fermi level the density of states, per eV and atom and averaged over about 0.1 eV, is highest (1.07) at +1.05 eV. Within 1.5 eV of the Fermi level it is lowest (0.30) at −1.40 eV.", "The remaining notes are on the crystal's structure and ground state.", "Only some starts reach its moments, and DFT often gives such a metal moments that the real one lacks, so this one's may not be real."]}, "run_times": {"this_property": ["Our DFT code, r²SCAN single point with density of states, 2 runs (28 atoms, 90 k-points, 440-point k-mesh for the density of states, spin-polarised): 9.0 to 18 min each on 16 vCPUs.", "Of these, the runs added for the analysis of the shells (methods run: r²SCAN) used 4.8 vCPU-hours.", "Of these, the runs added for the analysis of the Fermi level (methods run: r²SCAN) used 2.4 vCPU-hours.", "A calculation may also rest on runs that weren't added for it."]}}